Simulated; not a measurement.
{"formula": "Sr2Bi2O5", "space_group": "P2_1/m", "property": "spin–orbit splittings at the band edges", "method": {"name": "r²SCAN with spin–orbit coupling", "program": "dft", "known_error": "In our tests on 11 semiconductors with no atom heavier than tellurium, r²SCAN's split-off energies were typically 5% under the measured ones (in Carrier and Wei, arXiv:cond-mat/0403409), while its gaps are usually too narrow, and its spin splittings have had only one test against measurement (Sakano et al., arXiv:1205.3005)."}, "notes": ["The bands, and so the gap, were made self-consistent with spin–orbit coupling, with no atom moved.", "The crystal has an inversion, which with time reversal keeps every level twofold, so no band's spins are split.", "Coordinates of k are in the reciprocal axes of the conventional cell."], "structure": {"cell": {"a": 7.433, "b": 6.186, "c": 7.666, "beta": 104.49}, "sites": [["Sr", "2e", 0.1058, 0.25, 0.1495], ["Sr", "2e", 0.1325, 0.25, 0.6579], ["Bi", "2e", 0.617, 0.25, 0.0364], ["Bi", "2e", 0.6333, 0.25, 0.5256], ["O", "2e", 0.5162, 0.25, 0.7518], ["O", "4f", 0.1719, 0.5106, 0.4091], ["O", "4f", 0.1865, 0.5106, 0.9276]], "relaxed_in": "r²SCAN", "starting_structure": "a calculated one from the Materials Project"}, "values": {"r²SCAN_gap_without_the_coupling_eV": 2.68, "r²SCAN_gap_with_the_coupling_eV": 2.63, "valence_top_at": "Γ", "conduction_bottom_at": "near k = (0, 0.29, 0)", "valence_spin_splitting_meV": 0, "valence_spin_splitting_coefficient_α_eV_Å": 0, "conduction_spin_splitting_meV": 0, "conduction_spin_splitting_coefficient_α_eV_Å": 0}, "ground_state": {"method": "r²SCAN", "program": "dft", "energy_above_hull_meV_per_atom": 0, "magnetic_order": "none"}, "notes_on_the_results": {"notes": ["Without the coupling, neither edge is a threefold level that lies clear of the other bands, so no split-off energy is given.", "The remaining notes are on the crystal's structure and ground state.", "Without spin–orbit coupling, a wide gap in r²SCAN of an oxide of Bi is typically within about 10% of the measured edge of absorption."]}, "run_times": {"this_property": ["r²SCAN+SOC single point with band energies (18 atoms, 24 k-points, with a search for the band edges over many further k-points): 21 s on 16 vCPUs (AMD EPYC)."]}}